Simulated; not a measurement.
{"formula": "La8RhAg2", "space_group": "C2/m", "property": "relaxed structure and formation energy", "method": {"name": "r²SCAN", "program": "dft", "known_error": "On alloys and other crystals with few anions or none in our tests, it missed measured formation enthalpies by 0.05 eV per atom and volumes by 1.5% on average. Its competing phases and elements may have used any of our builds. Put on one zero, their energies agreed within 0.13 meV per atom in nine of ten, but about one magnetic run in fifty ended in another state."}, "notes": ["The hull is built from a list of measured and predicted phases of these elements, in the same method. Most of those were relaxed by a learned potential and then loosely by DFT, which in a few left the potential's cell as it was.", "In our tests the cohesive energies of 22 transition metals missed by 0.4 eV per atom on average, and a compound carries its elements' errors in proportion.", "The states at the Fermi level are averaged over about 0.1 eV.", "A label such as La1 counts that element's sites, in the structure's order.", "The formation energy is relative to double hcp La, fcc Rh and fcc Ag.", "Our list of phases has no other structure of this formula, so none was compared."], "values": {"formation_energy_eV_per_atom": -0.239, "energy_above_hull_meV_per_atom": 36, "cohesive_energy_eV_per_atom": 4.11, "band_gap_eV": 0.0, "states_at_fermi_level_per_eV_per_atom": 1.1, "unenhanced_sommerfeld_coefficient_mJ_per_K2_per_mol_of_atoms": 2.6, "density_g_per_cm3": 6.84, "volume_Å3_per_atom": 31.55, "magnetic_order": "none", "dimensions_of_bonding": 3, "is_polar": false, "nearest_neighbours_Å": {"La–Rh": 2.73, "La–Ag": 3.12, "La–La": 3.41}, "neighbours": {"La1": "10 La at 3.41 to 3.98 Å, 2 Ag at 3.68 Å and 1 Rh at 3.73 Å", "La2": "1 Rh at 2.73 Å, 3 Ag (2 at 3.24 and 1 at 3.51 Å) and 7 La at 3.65 to 3.98 Å", "La3": "3 Ag (1 at 3.12 and 2 at 3.23 Å) and 8 La at 3.55 to 3.88 Å", "La4": "2 Rh at 3.06 Å, 1 Ag at 3.23 Å and 7 La at 3.43 to 3.82 Å", "Rh": "8 La (2 at 2.73, 4 at 3.06 and 2 at 3.73 Å, the nearest two 180° apart)", "Ag": "9 La at 3.12 to 3.68 Å"}, "lowest_mixture_of_other_formulas": [{"formula": "La5RhAg2", "space_group": "Pnma", "share_of_atoms": 0.727, "formation_energy_eV_per_atom": -0.378, "structure_is_by_analogy": true}, {"formula": "La", "share_of_atoms": 0.273}], "energy_above_that_mixture_meV_per_atom": 36}, "structure": {"cell": {"a": 18.448, "b": 5.076, "c": 7.426, "beta": 93.56}, "sites": [["La", "4i", 0.0904, 0, 0.4641], ["La", "4i", 0.1477, 0, 0.9899], ["La", "4i", 0.2893, 0, 0.6673], ["La", "4i", 0.4861, 0, 0.2265], ["Rh", "2a", 0, 0, 0], ["Ag", "4i", 0.3121, 0, 0.255]], "relaxed_in": "r²SCAN", "before_relaxation": {"source": "a calculated one from the Alexandria database", "space_group": "C2/m", "cell": {"a": 18.481, "b": 5.098, "c": 7.397, "beta": 93.79}, "sites": [["La", "4i", 0.0911, 0, 0.4727], ["La", "4i", 0.1475, 0, 0.9947], ["La", "4i", 0.2897, 0, 0.6654], ["La", "4i", 0.49, 0, 0.2293], ["Rh", "2a", 0, 0, 0], ["Ag", "4i", 0.3135, 0, 0.2499]]}}, "notes_on_the_results": {"notes": ["DFT reaches this structure both by itself and after a learned potential has taken the relaxation's first steps. No distortion of lower symmetry was looked for, except any that an order of spins or orbitals brings, so the crystal may be unstable against one.", "No lower state came from starting with parallel or opposed spins."]}, "run_times": {"relaxation_and_ground_state": ["The learned potential PET-MAD, first guess at the structure, which DFT may not use (11 atoms): 12 s on 4 vCPUs (Intel Xeon).", "r²SCAN single point, 5 runs (11 atoms): from 15 s (98 k-points, light settings) to 44 s (30 k-points, spin-polarised) on 4 vCPUs (AMD EPYC), summing to 2.2 min.", "r²SCAN single point, 18 runs: from 13 s (11 atoms, 135 k-points, spin-polarised, light settings) to 51 s (22 atoms, 49 k-points, spin-polarised, light settings) on 16 vCPUs (AMD EPYC), summing to 8.0 min.", "r²SCAN relaxation, 3 runs (11 atoms): from 12 s (48 k-points, 5 steps) to 32 s (120 k-points, 9 steps) on 16 vCPUs (AMD EPYC), summing to 58 s.", "r²SCAN single point with band energies (11 atoms, 162 k-points, bands at 225 k-points): 25 s on 16 vCPUs (AMD EPYC).", "Together these used 2.7 vCPU-hours."]}}